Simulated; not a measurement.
{"formula": "Sr2BiV3O11", "space_group": "P-1", "property": "point defect", "of": {"defect": "interstitial H"}, "method": {"name": "HSE06 supercell at one k-point, with the atoms held where r²SCAN left them after a search in PBEsol, and corrected for its size", "program": "VASP 6.6.1, with our DFT code for the band gap and the permittivities, and pydefect 0.10.1 for the correction"}, "notes": ["Charges from +1 to −3 were calculated, in a supercell of 68 atoms whose images lie 9.7 Å apart. There, at one mean-value k-point, away from Γ, VASP relaxed 16 defect structures with PBEsol, and then, with r²SCAN, the best at each charge that the defect held. A relaxation stops, often at its first step in the second functional, once it is predicted to gain under 4 meV more in the first or 8 meV in the second, and that gain is counted. One that runs out of steps may have up to 50 meV left. The size correction (after Kumagai and Oba) uses a static permittivity of 12.8 to 20.0 by axis.", "Only its likeliest places were calculated, so a lower one may have been missed. Only the nearest neighbours are listed, so longer bonds may be left out.", "In such a compound of Bi and V, HSE06's gap may be too wide as well as too narrow, and the levels' depths err with it."], "caution": "Some of these results are doubtful; see the notes after them.", "values": {"host_band_gap_eV": 4.05, "stable_charges": [1, 0], "transition_levels": [{"charges": "+1/0", "above_valence_band_eV": 2.47, "below_conduction_band_eV": 1.58}]}, "structure": {"cell": {"a": 6.984, "b": 7.009, "c": 10.225, "alpha": 98.87, "beta": 95.76, "gamma": 92.54}, "sites": [["Sr", "2i", 0.147, 0.2543, 0.4761], ["Sr", "2i", 0.1583, 0.6079, 0.8646], ["Bi", "2i", 0.3468, 0.076, 0.1406], ["V", "2i", 0.1392, 0.1114, 0.8351], ["V", "2i", 0.3423, 0.7634, 0.5391], ["V", "2i", 0.3683, 0.5769, 0.237], ["O", "2i", 0.0451, 0.0578, 0.2327], ["O", "2i", 0.084, 0.2584, 0.9726], ["O", "2i", 0.1634, 0.4655, 0.2633], ["O", "2i", 0.1861, 0.9139, 0.489], ["O", "2i", 0.2002, 0.2576, 0.7301], ["O", "2i", 0.1998, 0.6041, 0.5986], ["O", "2i", 0.3276, 0.7493, 0.1375], ["O", "2i", 0.3285, 0.9719, 0.8927], ["O", "2i", 0.4686, 0.1264, 0.3506], ["O", "2i", 0.4734, 0.6596, 0.4055], ["O", "2i", 0.4926, 0.4026, 0.1561]], "relaxed_in": "r²SCAN", "starting_structure": "a calculated one from the Materials Project"}, "ground_state": {"method": "r²SCAN", "program": "our DFT code", "energy_above_hull_meV_per_atom": 0, "magnetic_order": "none"}, "notes_on_the_results": {"notes": ["VASP then ran HSE06 on four of the defect's structures and on the perfect cell, with the atoms held. Those are the states that were stable in r²SCAN or might become so, and the hybrid hasn't tested any other charge. The valence-band top is the perfect cell's highest level, moved by r²SCAN's step from its k-point to the true top, and the gap of 4.0 eV is HSE06's by our DFT code. These values leave out spin–orbit coupling, which narrows the ground state's gap by 0.09 eV.", "As the Fermi level rises through the gap, the defect's charge goes from +1 to 0. (+1/0) lies 2.47 eV above the valence-band top and 1.58 eV below the conduction-band bottom. No negative state was found to be stable in the gap (though the crossing (0/−2) lies only 0.07 eV inside the conduction band).", "Counting from the valence-band top, the study from r²SCAN's energies, in the same gap, has (+1/0) at 2.81 eV; (0/−1) at 3.82 eV.", "At a charge of +1, it has 1 O at 0.99 Å. At a charge of 0, with one unpaired electron and 87% of the atoms' spin on one V, it has 1 O at 0.98 Å.", "At a charge of −2, HSE06 leaves a force of 1.9 eV/Å, net of any in the perfect cell, on an atom of a localised state that misses being stable by 0.15 eV, so that state might gain up to some tenths of an eV by relaxing.", "The remaining notes are on the crystal's structure and ground state.", "Without spin–orbit coupling, a wide gap in r²SCAN of an oxide of Bi is typically within about 10% of the measured edge of absorption."], "on_the_method": {"known_error": "This sort of defect wasn't checked systematically, but donors' levels deeper than 0.1 eV were 0.3 eV from measured ones on average, and anion vacancies' 0.5 eV."}}, "run_times": {"this_property": ["Our DFT code, r²SCAN single point (34 atoms, 24 k-points): 10 s on 16 vCPUs (AMD EPYC).", "Our DFT code, HSE06 single point with band energies (34 atoms, 12 k-points, bands at 2 k-points): 3.6 min on 16 vCPUs (AMD EPYC).", "Our DFT code, r²SCAN single point with band energies (34 atoms, 40 k-points, bands at 4 k-points): 15 s on 16 vCPUs (AMD EPYC).", "Our DFT code, r²SCAN DFPT Γ-point phonons, permittivity and Born charges with their ground state (34 atoms, 24 k-points, further k-points of its own for the field's response): 2.3 min on 16 vCPUs (Intel Xeon).", "pydefect, finite-size charge corrections, 20 runs: 2 to 4 s each on 4 vCPUs, summing to 51 s.", "Its runs, timed or not, include those on the perfect crystal, and the semilocal search for the defect's structures."]}}